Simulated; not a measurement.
{"formula": "Mg2WMoN4", "space_group": "P-6m2", "property": "electric field gradients and quadrupole couplings", "method": {"name": "r²SCAN", "program": "dft", "known_error": "In our tests on 74 crystals, 83 quadrupole couplings of various elements lay typically 10% from the measured ones, and within 25% four times in five, though small ones can be far off."}, "notes": ["The gradients are for atoms at rest. Vzz is the tensor's principal value of largest size. A coupling is the size of eQVzz/h, for the isotope's tabulated quadrupole moment Q (Stone, IAEA, INDC(NDS)-0833, 2021). A site's number counts its element's sites in the structure's order.", "Spin–orbit coupling is left out, which can move the gradients at and beside W. In our tests it moved some heavy elements' by next to nothing, and Bi's in Bi₂Se₃ by over half.", "We haven't compared a gradient at W with measurement, so the known error doesn't cover it."], "values": {"sites": {"Mg": {"Vzz_1e21_V_per_m2": -0.137, "asymmetry": 0.0, "isotope": "25Mg", "quadrupole_coupling_size_MHz": 0.66, "highest_NQR_line_MHz": 0.198}, "W": {"Vzz_1e21_V_per_m2": -5.18, "asymmetry": 0.0}, "Mo": {"Vzz_1e21_V_per_m2": -4.47, "asymmetry": 0.0, "isotope": "95Mo", "quadrupole_coupling_size_MHz": 2.38, "highest_NQR_line_MHz": 0.713}, "N1": {"Vzz_1e21_V_per_m2": -1.92, "asymmetry": 0.0, "Vzz_axis": "along c", "isotope": "14N", "quadrupole_coupling_size_MHz": 0.947, "highest_NQR_line_MHz": 0.71}, "N2": {"Vzz_1e21_V_per_m2": -1.58, "asymmetry": 0.0, "Vzz_axis": "along c", "isotope": "14N", "quadrupole_coupling_size_MHz": 0.78, "highest_NQR_line_MHz": 0.585}}}, "structure": {"cell": {"a": 2.909, "c": 10.546}, "sites": [["Mg", "2g", 0, 0, 0.2505], ["W", "1c", "1/3", "2/3", 0], ["Mo", "1f", "2/3", "1/3", 0.5], ["N", "2h", "1/3", "2/3", 0.3777], ["N", "2i", "2/3", "1/3", 0.1231]], "relaxed_in": "r²SCAN", "starting_structure": "a calculated one from the Open Quantum Materials Database"}, "ground_state": {"method": "r²SCAN", "program": "dft", "energy_above_hull_meV_per_atom": 0, "magnetic_order": "none"}, "notes_on_the_results": {"notes": ["By Löwdin's projections, N1's p orbital along the axis of Vzz holds 1.56 electrons, and the two across it 1.45 each on average; N2's p orbital along the axis of Vzz holds 1.57 electrons, and the two across it 1.47 each on average. These counts move charge from anions to cations, so they compare only between sites with like neighbours, and to about 0.03 electron. In our tests an imbalance of under 0.2 electron followed the gradient poorly.", "The remaining notes are on the crystal's structure and ground state.", "At its size, the gap in r²SCAN is typically 20 to 40% too narrow, by our tests, and can be under half the real one."]}, "run_times": {"this_property": ["r²SCAN single point with electric field gradients (8 atoms, 676 k-points): 10 s on 4 vCPUs (AMD EPYC).", "r²SCAN single point (8 atoms, 676 k-points): 9 s on 4 vCPUs (AMD EPYC).", "Together these used 76 vCPU-seconds."]}}